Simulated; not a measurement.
{"formula": "K2LiLuCl6", "space_group": "Fm-3m", "property": "Bader charges", "method": {"name": "r²SCAN+rVV10, with Bader's analysis of the density", "program": "our DFT code", "known_error": "In our tests on over 100 crystals, our DFT code's and VASP's mean charges of an element differed by 0.01 e in the median, and by about 0.3 e at most, in perchlorates, where our DFT code's match a calculation with all the electrons."}, "notes": ["A Bader charge is not an oxidation state: in a salt it's usually smaller, and in an alloy it also counts how the atoms share the space.", "Our own script averages the atoms' charges, and gives any maximum of the density on a bond between two like atoms of a non-metal or metalloid to those atoms.", "The remaining notes are on the crystal's structure and ground state.", "The gap of a halide in r²SCAN+rVV10 is typically 25 to 35% too narrow, by our tests."], "values": {"mean_charges_e": {"K": 0.9, "Li": 0.91, "Lu": 2.12, "Cl": -0.8}, "mean_basin_volumes_Å3": {"K": 23.2, "Li": 3.5, "Lu": 12.8, "Cl": 32.3}}, "structure": {"cell": {"a": 10.083}, "sites": [["K", "8c", 0.25, 0.25, 0.25], ["Li", "4a", 0, 0, 0], ["Lu", "4b", 0.5, 0.5, 0.5], ["Cl", "24e", 0.2471, 0, 0]], "relaxed_in": "r²SCAN+rVV10", "starting_structure": "a calculated one from the Materials Project"}, "ground_state": {"method": "r²SCAN+rVV10", "program": "our DFT code", "energy_above_hull_meV_per_atom": 22, "magnetic_order": "none"}, "run_times": {"this_property": ["Our DFT code, r²SCAN+rVV10 single point with Bader charges (10 atoms, 6×6×6 k-mesh): 20 s on 4 vCPUs (Intel Xeon)."]}}